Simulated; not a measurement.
{"formula": "TiMoGa", "space_group": "I4/mmm", "property": "plasma frequency and Fermi velocity", "method": {"name": "r²SCAN", "program": "The DFT code and BoltzTraP2 26.3.1", "known_error": "In our tests on 28 metals, its plasma frequencies missed the measured ones by 13% in the median and were mostly too high, most of all in the magnets Fe and FeSn, at 1.7 and 2.6 times the measured."}, "notes": ["BoltzTraP2 interpolated the bands from 212 irreducible k-points. The sums over the Fermi surface are at 300 K, without spin–orbit coupling. The plasma frequency is Drude's, unscreened. All electrons are taken to have one mean free path λ, which isn't calculated. Correlations that make electrons heavier are left out."], "structure": {"cell": {"a": 3.699, "c": 14.096}, "sites": [["Ti", "4e", 0, 0, 0.1716], ["Mo", "4c", 0, 0.5, 0], ["Ga", "4e", 0, 0, 0.3582]], "relaxed_in": "r²SCAN", "starting_structure": "a calculated one from the Alexandria database"}, "values": {"plasma_frequency_eV": 4.71, "rms_fermi_velocity_1e5_m_per_s": 5.21, "resistivity_times_mean_free_path_1e-16_ohm_m2": 12.1, "lowest_plasma_frequency_eV": 4.19, "highest_plasma_frequency_eV": 4.95, "resistivity_times_mean_free_path_along_best_axis_1e-16_ohm_m2": 11.6, "resistivity_times_mean_free_path_along_worst_axis_1e-16_ohm_m2": 13.3}, "ground_state": {"method": "r²SCAN", "program": "dft", "energy_above_hull_meV_per_atom": 79, "magnetic_order": "none"}, "notes_on_the_results": {"notes": ["The plasma frequency is 4.95 eV in the ab plane and 4.19 along c, with a root mean square of 4.71. On their own k-mesh, these sums have 0.50 states per eV and atom at the Fermi level.", "The resistivity times λ is 11.6 × 10⁻¹⁶ Ω m² in the ab plane and 13.3 along c, with a harmonic mean of 12.1.", "The remaining notes are on the crystal's structure and ground state.", "Another structure of this formula, one from our own calculations in space group P6_3/mmc, lies 66 meV per atom below the crystal."]}, "run_times": {"this_property": ["r²SCAN single point with band energies, 3 runs (6 atoms, 512 k-points): from 12 s (bands at 87 k-points) to 25 s (bands at 320 k-points) on 4 vCPUs (AMD EPYC), summing to 54 s.", "BoltzTraP2, band interpolation and Boltzmann transport, 2 runs (6 atoms, 5 bands): 5 s (87 irreducible k-points) and 5 s (212 irreducible k-points) on 4 vCPUs (Intel Xeon).", "Together these used 4.3 vCPU-minutes."]}}